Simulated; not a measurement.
{"formula": "AgMg2InTe4", "space_group": "I-42m", "property": "point defect", "of": {"defect": "Mg on Ag's site"}, "method": {"name": "HSE06 supercell at one k-point, with the atoms held where r²SCAN+rVV10 left them after a search in PBEsol, and corrected for its size", "program": "VASP 6.6.1, with our DFT code for the band gap and the permittivities, and pydefect 0.10.1 for the correction", "known_error": "This sort of defect wasn't checked systematically, but donors' levels deeper than 0.1 eV were 0.3 eV from measured ones on average, and anion vacancies' 0.5 eV."}, "notes": ["Charges from +1 to −1 were calculated, in a supercell of 48 atoms whose images lie 12.1 Å apart. There, at one mean-value k-point, away from Γ, VASP relaxed eleven defect structures with PBEsol, and then, with r²SCAN+rVV10, the best at each charge that the defect held. A relaxation stops, often at its first step in the second functional, once it is predicted to gain under 4 meV more in the first or 8 meV in the second, and that gain is counted. One that runs out of steps may have up to 50 meV left. The size correction (after Kumagai and Oba) uses a static permittivity of 8.8 to 9.1 by axis.", "Only the nearest neighbours are listed, so longer bonds may be left out.", "A shallow level's depth isn't the hybrid's own, since the model takes its mass and permittivity from the study in r²SCAN.", "The remaining notes are on the crystal's structure and ground state.", "r²SCAN+rVV10 puts Cu's and Ag's filled d levels too high, so such a compound's gap is typically 0.6 to 1.1 eV too narrow, and can close.", "With spin–orbit coupling a gap in r²SCAN+rVV10 is usually too narrow, so it needn't be nearer the real one than the gap without."], "values": {"host_band_gap_eV": 2.06, "stable_charges": [1, 0], "further_charges_may_be_stable": true, "transition_levels": [{"charges": "+1/0", "above_valence_band_eV": 2.03, "below_conduction_band_eV": 0.03, "kind": "shallow donor"}]}, "structure": {"cell": {"a": 6.484, "c": 12.718}, "sites": [["Ag", "2a", 0, 0, 0], ["Mg", "4d", 0, 0.5, 0.25], ["In", "2b", 0, 0, 0.5], ["Te", "8i", 0.2496, 0.2496, 0.1259]], "relaxed_in": "r²SCAN+rVV10", "starting_structure": "a calculated one from the Alexandria database"}, "ground_state": {"method": "r²SCAN+rVV10", "program": "our DFT code", "energy_above_hull_meV_per_atom": 9, "magnetic_order": "none"}, "notes_on_the_results": {"notes": ["VASP then ran HSE06 on four of the defect's structures and on the perfect cell, with the atoms held. Those are the states that were stable in r²SCAN or might become so, and the hybrid hasn't tested any other charge. The valence-band top is the perfect cell's highest level, moved by r²SCAN's step from its k-point to the true top, and the gap of 2.1 eV is HSE06's by our DFT code. These values leave out spin–orbit coupling, which narrows the ground state's gap by 0.22 eV.", "As the Fermi level rises through the gap, the defect's charge goes from +1 to 0. (+1/0) is shallow: no deeper state of its electron was found, and a hydrogen-like model with a calculated band mass of 0.18 free-electron masses binds it by roughly 0.03 eV. No negative state was found to be stable in the gap (but no starting structure put a second electron into the first one's distortion).", "Counting from the valence-band top, the study from r²SCAN+rVV10's energies, in the same gap, has (+1/0) at 1.89 eV. That study's energy at a charge of 0 isn't plain r²SCAN's, whose self-interaction tends to spread a carrier. The trapped electron's energy is taken from its orbital, as calculated in the same structure without that carrier. Not all of that study's levels are settled.", "At a charge of +1, it has 4 Te at 2.79 Å, where Ag had 4 Te at 2.79 Å.", "At a charge of −1 the extra electrons spread widely from each of the search's usual starting structures that settled in PBEsol, whose conduction band lies too low. So four distorted starting structures were relaxed again at a k-point where that band lies 0.13 eV higher. The lowest structure that kept those electrons localised was relaxed in r²SCAN+rVV10 at the usual k-point, and kept them there too."]}, "run_times": {"this_property": ["Our DFT code, r²SCAN single point, 2 runs (8 atoms): 8 s (32 k-points) and 9 s (147 k-points) on 4 vCPUs.", "Our DFT code, r²SCAN single point with band energies, 3 runs (8 atoms): from 5 s (32 k-points, bands at 3 k-points) to 9 s (32 k-points, bands at 39 k-points) on 4 vCPUs, summing to 22 s.", "Our DFT code, HSE06 single point with band energies (8 atoms, 32 k-points, bands at 1 k-point): 38 s on 16 vCPUs (AMD EPYC).", "Our DFT code, r²SCAN DFPT Γ-point phonons, permittivity and Born charges with their ground state (8 atoms, 75 k-points, 7×7×7 k-mesh for the density and further k-points of its own for the field's response): 67 s on 16 vCPUs (AMD EPYC).", "pydefect, finite-size charge corrections, 17 runs: 2 to 3 s each on 4 vCPUs, summing to 40 s.", "Its runs, timed or not, include those on the perfect crystal, and the semilocal search for the defect's structures."]}}